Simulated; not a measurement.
{"formula": "C6H18N2O10Te2V2", "space_group": "P2_1/c", "property": "Bader charges", "method": {"name": "r²SCAN+U+rVV10 (U = 1 eV on V), with Bader's analysis of the density", "program": "our DFT code", "known_error": "In our tests on over 100 crystals, our DFT code's and VASP's mean charges of an element differed by 0.01 e in the median, and by about 0.3 e at most, in perchlorates, where our DFT code's match a calculation with all the electrons."}, "notes": ["Sites are numbered by element in the order of the structure's list, and are given only where an element's atoms differ by 0.05 e or more.", "A Bader charge is not an oxidation state: in a salt it's usually smaller, and in an alloy it also counts how the atoms share the space.", "Our own script averages the atoms' charges, and gives any maximum of the density on a bond between two like atoms of a non-metal or metalloid to those atoms.", "The values leave out spin–orbit coupling.", "The remaining notes are on the crystal's structure and ground state.", "In our tests on oxides, the gap in r²SCAN with a U missed measured ones by 0.5 eV on average, and was about as often too wide as too narrow."], "structure": {"cell": {"a": 10.643, "b": 6.308, "c": 11.423, "beta": 104.9}, "sites": [["N", "4e", 0.1483, 0.1722, 0.006], ["H", "4e", 0.0105, 0.6857, 0.4161], ["H", "4e", 0.0196, 0.0948, 0.412], ["H", "4e", 0.0589, 0.2032, 0.819], ["H", "4e", 0.0949, 0.5359, 0.6251], ["H", "4e", 0.1769, 0.0976, 0.383], ["H", "4e", 0.1734, 0.0715, 0.629], ["H", "4e", 0.2116, 0.0606, 0.9848], ["H", "4e", 0.2674, 0.196, 0.183], ["H", "4e", 0.3113, 0.1356, 0.5741], ["V", "4e", 0.317, 0.7085, 0.3247], ["C", "4e", 0.0444, 0.0644, 0.0499], ["C", "4e", 0.0972, 0.1948, 0.3965], ["C", "4e", 0.2312, 0.1996, 0.6058], ["O", "4e", 0.1634, 0.6491, 0.302], ["O", "4e", 0.3096, 0.6831, 0.6677], ["O", "4e", 0.354, 0.5793, 0.9109], ["O", "4e", 0.3686, 0.5155, 0.4726], ["O", "4e", 0.4615, 0.545, 0.2889], ["Te", "4e", 0.461, 0.6828, 0.6085]], "relaxed_in": "r²SCAN+U+rVV10 (U = 1 eV on V)", "starting_structure": "a measured one from the Crystallography Open Database"}, "values": {"mean_charges_e": {"N": -1.09, "H": 0.13, "V": 2.26, "C": 0.25, "O": -1.11, "Te": 2.44}, "charges_of_unlike_sites_e": {"H1": 0.09, "H2": 0.04, "H3": 0.09, "H4": 0.1, "H5": 0.13, "H6": 0.07, "H7": 0.52, "H8": 0.08, "H9": 0.1, "O1": -0.94, "O2": -1.19, "O3": -0.97, "O4": -1.23, "O5": -1.23}, "mean_basin_volumes_Å3": {"N": 8.5, "H": 5.3, "V": 7.2, "C": 8.6, "O": 15.6, "Te": 17.3}}, "ground_state": {"method": "r²SCAN+U+rVV10", "program": "our DFT code", "energy_above_hull_meV_per_atom": 208, "magnetic_order": "none"}, "run_times": {"this_property": ["Our DFT code, r²SCAN+U+rVV10 single point with Bader charges (80 atoms, 54 k-points): 84 s on 16 vCPUs (AMD EPYC)."]}}